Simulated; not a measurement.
{"formula": "TaFe2", "space_group": "P6_3/mmc", "property": "plasma frequency and Fermi velocity", "method": {"name": "r²SCAN", "program": "The DFT code and BoltzTraP2 26.3.1", "known_error": "In our tests on 28 metals, its plasma frequencies missed the measured ones by 13% in the median and were mostly too high, most of all in the magnets Fe and FeSn, at 1.7 and 2.6 times the measured."}, "notes": ["BoltzTraP2 interpolated the bands from 1680 irreducible k-points. The sums over the Fermi surface are at 300 K, without spin–orbit coupling. The plasma frequency is Drude's, unscreened. All electrons are taken to have one mean free path λ, which isn't calculated. Correlations that make electrons heavier are left out.", "These are the figures of the magnetic order that is given, and can change much with that order.", "The remaining notes are on the crystal's structure and ground state.", "r²SCAN can give a metal moments that are too large, or that the real one lacks, and can choose the wrong order."], "values": {"plasma_frequency_eV": 2.88, "rms_fermi_velocity_1e5_m_per_s": 2.27, "resistivity_times_mean_free_path_1e-16_ohm_m2": 14.9, "lowest_plasma_frequency_eV": 2.74, "highest_plasma_frequency_eV": 2.95, "resistivity_times_mean_free_path_along_best_axis_1e-16_ohm_m2": 14.5, "resistivity_times_mean_free_path_along_worst_axis_1e-16_ohm_m2": 15.9, "spin_polarisation_of_current_percent": 15}, "structure": {"cell": {"a": 4.863, "c": 7.908}, "sites": [["Ta", "4f", "1/3", "2/3", 0.0577], ["Fe", "2a", 0, 0, 0], ["Fe", "6h", 0.8307, 0.6614, 0.25]], "relaxed_in": "r²SCAN", "starting_structure": "a calculated one from the Materials Project"}, "ground_state": {"method": "r²SCAN", "program": "dft", "energy_above_hull_meV_per_atom": 0, "magnetic_order": "ferromagnetic"}, "notes_on_the_results": {"notes": ["The plasma frequency is 2.95 eV in the ab plane and 2.74 along c, with a root mean square of 2.88.", "The resistivity times λ is 14.5 × 10⁻¹⁶ Ω m² in the ab plane and 15.9 along c, with a harmonic mean of 14.9.", "The mean plasma frequency is 2.19 eV for the majority spin and 1.88 eV for the minority spin, which add in squares. In these sums the two spins have 0.56 and 0.27 states per eV and atom, with root-mean-square velocities of 2.09 and 2.62 × 10⁵ m/s. With one relaxation time, the current's spin polarisation is 15%, in favour of the majority spin."]}, "run_times": {"this_property": ["r²SCAN single point with band energies, 14 runs (12 atoms, 700 k-points, spin-polarised): from 25 s (bands at 56 k-points) to 82 s (bands at 336 k-points) on 16 vCPUs (AMD EPYC), summing to 11 min.", "BoltzTraP2, band interpolation and Boltzmann transport, 5 runs (12 atoms): from 7 s (22 bands, 56 irreducible k-points) to 40 s (22 bands, 1,680 irreducible k-points) on 4 vCPUs (AMD EPYC), summing to 77 s.", "Together these used 3.1 vCPU-hours."]}}